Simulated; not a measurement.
{"formula": "Mn3Cr2Si3O12", "space_group": "Ia-3d", "property": "Bader charges", "method": {"name": "r²SCAN+U (U = 1.7 eV on Mn and 1 eV on Cr), with Bader's analysis of the density", "program": "our DFT code", "known_error": "In our tests on over 100 crystals, our DFT code's and VASP's mean charges of an element differed by 0.01 e in the median, and by about 0.3 e at most, in perchlorates, where our DFT code's match a calculation with all the electrons."}, "notes": ["A Bader charge is not an oxidation state: in a salt it's usually smaller, and in an alloy it also counts how the atoms share the space.", "Our own script averages the atoms' charges, and gives any maximum of the density on a bond between two like atoms of a non-metal or metalloid to those atoms.", "The remaining notes are on the crystal's structure and ground state.", "In our tests on oxides, the gap in r²SCAN with a U missed measured ones by 0.5 eV on average, and was about as often too wide as too narrow.", "r²SCAN+U can choose the wrong magnetic order, or give one to a crystal that really has none."], "values": {"mean_charges_e": {"Mn": 1.59, "Cr": 1.94, "Si": 3.3, "O": -1.55}, "mean_basin_volumes_Å3": {"Mn": 10.0, "Cr": 7.4, "Si": 2.8, "O": 12.6}}, "structure": {"cell": {"a": 11.782}, "sites": [["Mn", "24c", 0.125, 0, 0.25], ["Cr", "16a", 0, 0, 0], ["Si", "24d", 0.375, 0, 0.25], ["O", "96h", 0.036, 0.0509, 0.6558]], "relaxed_in": "r²SCAN+U (U = 1.7 eV on Mn and 1 eV on Cr)", "starting_structure": "a calculated one from the Materials Project"}, "ground_state": {"method": "r²SCAN+U", "program": "our DFT code", "energy_above_hull_meV_per_atom": 14, "magnetic_order": "ferromagnetic"}, "run_times": {"this_property": ["Our DFT code, r²SCAN+U single point with Bader charges (80 atoms, 4×4×4 k-mesh, spin-polarised): 2.0 min on 16 vCPUs (AMD EPYC)."]}}